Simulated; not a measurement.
{"formula": "Sr2Si5N8", "space_group": "Pmn2_1", "property": "an insulator's gap by self-consistent GW, with excitons in the screening", "method": {"name": "QSGW with the vertex, starting from the crystal as relaxed in r²SCAN", "program": "VASP 6.6.1; our DFT code", "as_run": ["QSGW with the vertex, by VASP on top of our DFT code's G₀W₀, on the structure that r²SCAN relaxed in our DFT code, without spin–orbit coupling or phonons. Starting from HSE06, the levels and orbitals are iterated in both G and the screening, first plainly and then with the attraction between electrons and holes in the screening."], "by_quantity": ["band gap, least direct gap: QSGW with the vertex"], "in_general": "Quasiparticle self-consistent GW, with a vertex that adds the attraction between electrons and holes to its screening, and so removes most of plain QSGW's excess. A like method missed measured gaps by 0.3 eV on average over 101 crystals (Großmann and colleagues, 2025). Spin–orbit coupling and phonons, which both narrow gaps, are left out. Our DFT code calculates the first step and VASP the further cycles. Our own scripts extrapolate the first step in plane waves and k-points, add the cycles' change, corrected for their coarse mesh, and interpolate onto denser bands.", "caveats": ["The vertex's step is from 4 k-points, with 76 filled bands and 32 empty ones. The numerical error is about ±0.33 eV, its largest part from the vertex's bands and cycles.", "Those differ slightly, which adds to the error of any difference between the runs, and can by itself fail a check."]}, "notes": ["QSGW with the vertex, by VASP on top of our DFT code's G₀W₀, on the structure that r²SCAN relaxed in our DFT code, without spin–orbit coupling or phonons. Starting from HSE06, the levels and orbitals are iterated in both G and the screening, first plainly and then with the attraction between electrons and holes in the screening.", "The attraction between electrons and holes makes the electrons screen more strongly, and that is what narrows the gap."], "values": {"band_gap_by_QSGW_with_the_vertex_in_eV": 5.82, "least_direct_gap_by_QSGW_with_the_vertex_in_eV": 5.86}, "structure": {"cell": {"a": 5.707, "b": 6.834, "c": 9.331}, "sites": [["Sr", "2a", 0, 0.117, 0], ["Sr", "2a", 0, 0.1285, 0.3682], ["Si", "2a", 0, 0.5801, 0.9071], ["Si", "2a", 0, 0.5982, 0.4663], ["Si", "2a", 0, 0.9453, 0.6907], ["Si", "4b", 0.2482, 0.6672, 0.1854], ["N", "2a", 0, 0.414, 0.5951], ["N", "2a", 0, 0.5746, 0.0965], ["N", "2a", 0, 0.8093, 0.8462], ["N", "2a", 0, 0.8255, 0.5299], ["N", "4b", 0.2473, 0.0872, 0.6964], ["N", "4b", 0.2494, 0.5559, 0.3573]], "relaxed_in": "r²SCAN", "starting_structure": "a calculated one from the Materials Project"}, "notes_on_the_results": {"notes": ["Band gap by QSGW with the vertex: 5.82 eV, indirect, from a point near k = (0, 0.2, 0) to Γ. At their nearest, the two edges' k-points lie 0.18 Å⁻¹ apart. The least direct gap is 5.86 eV, at Γ. In r²SCAN the conduction-band bottom lies elsewhere, at the zone-boundary point k = (0, 0.5, 0). Here k is in the reciprocal axes of the conventional cell.", "Between the two edge states HSE06 gives a gap of 4.47 eV, one step of GW from it gives 5.41, QSGW gives 6.04 and QSGW with the vertex gives 5.82."], "on_the_method": {"uncertainty_of_the_calculation": {"band gap": "0.33 eV"}}}, "run_times": {"this_calculation": ["Our DFT code, G₀W₀@HSE06 quasiparticle energies with their ground state (30 atoms, 8 k-points, 906 bands, 100 eV screening cutoff): 1.9 min on 4 vCPUs (AMD EPYC).", "Our DFT code, G₀W₀@HSE06 quasiparticle energies with their ground state (30 atoms, 16 k-points, 906 bands, 100 eV screening cutoff): 1.7 min on 16 vCPUs (AMD EPYC).", "Our DFT code, G₀W₀@r²SCAN quasiparticle energies with their ground state (30 atoms, 2 k-points, 906 bands, 100 eV screening cutoff): 10 s on 4 vCPUs (AMD EPYC).", "Our DFT code, G₀W₀@r²SCAN quasiparticle energies with their ground state (30 atoms, 2 k-points, 969 bands, 105 eV screening cutoff): 1.8 min on 4 vCPUs (AMD EPYC).", "Our DFT code, G₀W₀@r²SCAN quasiparticle energies with their ground state, 2 runs (30 atoms, 2 k-points): 2.8 min (1,832 bands, 165 eV screening cutoff) and 10 min (3,545 bands, 260 eV screening cutoff) on 16 vCPUs (AMD EPYC).", "Our DFT code, r²SCAN single point with band energies, 2 runs (30 atoms, 36 k-points): 13 s (bands at 1 k-point) and 14 s (bands at 2 k-points) on 4 vCPUs (AMD EPYC)."]}}